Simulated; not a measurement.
{"formula": "MnPd3Sb", "space_group": "P4/mmm", "property": "Mössbauer parameters", "of": {"nucleus": "121Sb"}, "method": {"name": "r²SCAN", "program": "dft", "known_error": "In our tests its isomer shifts missed 16 measured ones by 0.5 mm/s on average, and its quadrupole couplings missed 83 measured ones of various elements, three of them Sb's, by 10% in the median."}, "notes": ["The parameters are for atoms at rest. Velocities are for the γ ray of 37.13 keV. The coupling is eQVzz, for the ground level's tabulated quadrupole moment Q of −543 mb (Stone, IAEA, INDC(NDS)-0833, 2021). A site's number counts its element's sites in the structure's order.", "The hyperfine field rests on the calculated magnetic order, leaves out its orbital and dipolar parts, and isn't given as a value. At Sb in Pd₂MnSb it was 15% too large (Phys. Rev. C 13, OSTI 7362589).", "The isomer shift is against InSb, from the density at the nucleus by a straight line that is fitted to the measured shifts of 16 sites. In our tests that line put InSb itself at +0.47 mm/s, and not at zero. How well it ranks similar crystals hasn't been tested.", "Spin–orbit coupling is left out, which can move the gradients at and beside Sb. In our tests it moved some heavy elements' by next to nothing, and Bi's in Bi₂Se₃ by over half.", "The gradients are those of the magnetic state, whose order, uneven filling of the orbitals or slight distortion can give a site a gradient or an asymmetry that the structure's symmetry forbids.", "The remaining notes are on the crystal's structure and ground state.", "r²SCAN can give a metal moments that are too large, or that the real one lacks, and can choose the wrong order."], "caution": "Some of these results are doubtful; see the notes after them.", "values": {"sites": {"Sb1": {"isomer_shift_mm_per_s": 1.86, "quadrupole_coupling_mm_per_s": 0.32, "Vzz_1e21_V_per_m2": -0.74, "asymmetry": 0, "Vzz_axis": "along c", "contact_hyperfine_field_T": null}, "Sb2": {"isomer_shift_mm_per_s": 1.26, "quadrupole_coupling_mm_per_s": -2.68, "Vzz_1e21_V_per_m2": 6.11, "asymmetry": 0.43, "Vzz_axis": "at right angles to c", "contact_hyperfine_field_T": null}}, "mean_isomer_shift_mm_per_s": 1.46}, "structure": {"cell": {"a": 5.732, "c": 7.595}, "sites": [["Mn", "1a", 0, 0, 0], ["Mn", "2e", 0, 0.5, 0.5], ["Pd", "1b", 0, 0, 0.5], ["Pd", "8r", 0.2485, 0.2485, 0.2468], ["Sb", "1d", 0.5, 0.5, 0.5], ["Sb", "2f", 0, 0.5, 0]], "relaxed_in": "r²SCAN", "starting_structure": "a calculated one from the Alexandria database"}, "ground_state": {"method": "r²SCAN", "program": "dft", "energy_above_hull_meV_per_atom": 88, "magnetic_order": "ferromagnetic"}, "notes_on_the_results": {"notes": ["At Sb1, a coarser mesh of k-points changes the quadrupole coupling by 0.05 mm/s.", "At Sb1 the calculation gives a contact hyperfine field of +16.7 T, counted as positive along the crystal's net spin moment.", "At Sb2, a coarser mesh of k-points changes the quadrupole coupling by 0.15 mm/s.", "At Sb2 the calculation gives a contact hyperfine field of +10.1 T, counted as positive along the crystal's net spin moment.", "By Löwdin's projections, Sb1's valence shell holds 1.59 s and 3.71 p electrons, of which the p orbital along the axis of Vzz holds 1.25 electrons, and the two across it 1.23 each on average; Sb2's valence shell holds 1.62 s and 3.48 p electrons, of which the p orbital along the axis of Vzz holds 1.11 electrons, and the two across it 1.19 each on average. These counts move charge from anions to cations, so they compare only between sites with like neighbours, and to about 0.03 electron. In our tests an imbalance of under 0.2 electron followed the gradient poorly. In a few test crystals an s electron was worth about −19 mm/s of shift, and a p electron +1."]}, "run_times": {"this_property": ["r²SCAN single point with electric field gradients, 2 runs (15 atoms, spin-polarised): 68 s (360 k-points) and 2.4 min (768 k-points) on 16 vCPUs (Intel Xeon).", "r²SCAN single point (15 atoms, 392 k-points, spin-polarised): 92 s on 16 vCPUs (Intel Xeon).", "Together these used 80 vCPU-minutes."]}}